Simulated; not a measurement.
{"formula": "Ni2PdPt6", "space_group": "C2/m", "property": "Bader charges", "method": {"name": "r²SCAN, with Bader's analysis of the density", "program": "our DFT code", "known_error": "In our tests on over 100 crystals, our DFT code's and VASP's mean charges of an element differed by 0.01 e in the median, and by about 0.3 e at most, in perchlorates, where our DFT code's match a calculation with all the electrons."}, "notes": ["Sites are numbered by element in the order of the structure's list, and are given only where an element's atoms differ by 0.05 e or more.", "A Bader charge is not an oxidation state: in a salt it's usually smaller, and in an alloy it also counts how the atoms share the space.", "Our own script averages the atoms' charges, and gives any maximum of the density on a bond between two like atoms of a non-metal or metalloid to those atoms.", "Electrons between the atoms, as in an electride, count as an atom's unless the density has a maximum there.", "The values leave out spin–orbit coupling.", "The remaining notes are on the crystal's structure and ground state.", "r²SCAN can give a metal moments that are too large, or that the real one lacks, and can choose the wrong order."], "values": {"mean_charges_e": {"Ni": 0.54, "Pd": 0.01, "Pt": -0.18}, "charges_of_unlike_sites_e": {"Pt1": -0.19, "Pt2": -0.23, "Pt3": -0.12}, "mean_basin_volumes_Å3": {"Ni": 10.3, "Pd": 14.2, "Pt": 16.0}}, "structure": {"cell": {"a": 14.162, "b": 2.747, "c": 8.197, "beta": 125.06}, "sites": [["Ni", "4i", 0.3352, 0, 0.6669], ["Pd", "2a", 0, 0, 0], ["Pt", "4i", 0.0053, 0, 0.3348], ["Pt", "4i", 0.3234, 0, 0.3407], ["Pt", "4i", 0.3347, 0, 0.9983]], "relaxed_in": "r²SCAN", "starting_structure": "a calculated one from the Alexandria database"}, "ground_state": {"method": "r²SCAN", "program": "our DFT code", "energy_above_hull_meV_per_atom": 5, "magnetic_order": "antiferromagnetic"}, "run_times": {"this_property": ["Our DFT code, r²SCAN single point with Bader charges (18 atoms, 324 k-points, spin-polarised): 86 s on 16 vCPUs (AMD EPYC)."]}}